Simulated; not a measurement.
{"material": "ZrO2 with Ca on 6.25% of the cation sites and compensating vacancies on 3.12% of the O sites, as a (001) film at +2% biaxial strain", "series": ["ZrO2 with n Ca on cation sites and n anion vacancies, in a cell of 32 formula units, as a (001) film at +2% strain: the number n changes", "Fluorite oxides with 2 Ca on cation sites and 2 anion vacancies, in a cell of 32 formula units, as a (001) film at +2% strain: the host changes", "ZrO2 with 2 X on cation sites and 2 anion vacancies, in a cell of 32 formula units, as a (001) film at +2% strain: the element X changes", "ZrO2 with 2 Ca on cation sites and 2 anion vacancies, in a cell of 32 formula units, as a (001) film: the strain changes"], "method": "Plane-wave PAW DFT in our DFT code, with static nuclei, in a neutral periodic cell of 32 formula units, Zr30Ca2O62. Structures were searched with the learned potential PET-MAD, which also proposed the steps, and relaxed on r²SCAN+rVV10's forces at the k-point (¼, ¼, ¼). Values in r²SCAN, PBEsol and LDA are each relaxed again in that functional, on its own lattice, and HSE06's are single points on the r²SCAN+rVV10 structures. Energies, gaps and charges are taken on four k-points that include Γ, after a search for lower electronic states, which also tries spin in the main method, and in the others if the gap is narrow. A gap is between the last filled and the first empty level there, a defect's included. The smooth cutoff is centred at 570 eV, or 510 eV in HSE06. The film is a bulk cell with no surfaces, whose plane is held at this strain from the same composition's stress-free polar phase (positive is tensile). It can stretch and shear out of that plane. The polar phase's long axis is a, its polar and spacer layers alternate along b, and its polar axis is c. Space groups are those of the pure oxides. The starting state was tested for a plateau by relaxing its atoms further, towards 0.001 eV/Å, and then its cell if they moved, and any fall of over 0.5 meV per formula unit was kept. The reversed states and any minimum on a route weren't tested so. The cations are in one fixed quasi-random arrangement. Coordinations are Hoppe's effective ones, with their weighted bond lengths. The dopants' and vacancies' sites aren't searched again in the reversed state, so it can differ in energy. Uniform reversal is a climbing elastic band on which the rows of anions along c are held in step, as is the ions' net shift along a and b. The atoms are otherwise free. A barrier is its top over the starting state. That top wasn't tested for a second unstable direction, so a lower way may lie beside it. The polarisation is half the charge that a reversal moves along c, by Berry phases. Those phases, and the images' and the reversed state's energies, are at (¼, ¼, ¼). The steepest slope is the field along c at which the band's own path would run downhill throughout. Nothing is relaxed in a field, so it only estimates the intrinsic coercive field. Real films switch by nuclei and moving walls, at lower fields. The free path holds no atoms, and its barrier depends on the cell's size. It was searched with PET-MAD, on which its way between the saddles rests. The other methods have only the saddle that is highest in the main one.", "known_errors": ["The checks against measurements give mean differences, for r²SCAN+rVV10 unless another method is named. Our marks were set beforehand. A value's is in brackets, and changes between compositions or stresses have to be within 50% of their size, with 80% going the right way.", "The polarisation by the tetragonal route, against spontaneous ones inferred from Y-doped HfO2 films: 12% off on 3 values (mark 20%). This met our marks.", "That polarisation, against √3 times the remanent one of (111) HfO2 films with Ce, Y or Zr: 2.1 times as large on 5 values (mark 20%); the changes are 46% off; 2 of 2 go the right way. This missed our marks. A remanent value counts only the part of a film that is polar and switches.", "The steepest slope of a uniform reversal's energy against its polarisation, on the route where it's least, against the coercive fields along c of (111) HfO2 films with Ce, Y or Zr: 7.7 times as large on 5 values (mark 50%). This missed our marks. Films switch by nuclei and moving walls.", "Barriers have no measured values. Other dopants weren't checked, nor the effects of vacancies or strain.", "VASP's r²SCAN+rVV10 differs by 4% on 22 barriers (of 74 meV per formula unit on average).", "In undoped crystals, on 24 barriers (of 106 meV per formula unit on average), the differences from the RPA are 5% for r²SCAN+rVV10, 7% for r²SCAN, 5% for PBEsol, 9% for LDA and 12% for HSE06.", "The free path is searched twice, the second time harder, and the lower sound one is kept. ", "Our DFT code warns that the Berry phases' mesh is coarse, but 2×2×4 k-points changed 15 polarisations by 0.3% at most.", "Another quasi-random arrangement of the dopants changed 48 uniform barriers by 11% on average, and 37 meV per formula unit at most."], "doubts": ["Some of these results are doubtful; see the notes after them."], "starting_state": {"r²SCAN+rVV10": {"a_b_c_A": [5.325, 5.193, 5.075], "angles_deg": [89.3, 89.6, 90.0], "volume_per_cation_site_A3": 35.08, "by_element": {"Ca": {"coordination": 6.7, "bond_A": 2.385, "bader_charge_e": 1.6}, "Zr": {"coordination": 6.4, "bond_A": 2.153, "bader_charge_e": 2.69}, "O": {"coordination": 3.3, "bond_A": 2.16, "bader_charge_e": -1.35}}, "mean_anion_shifts_from_fluorite_A": {"tetragonal_along_a": 0.288, "polar_along_c": 0.18, "antipolar_along_c": 0.172}, "mean_stress_in_the_plane_GPa": 7.7}, "gap_eV": {"r²SCAN+rVV10": 4.14, "HSE06": 5.27}}, "uniform_reversal": {"by the tetragonal structure": {"motion": "The threefold oxygens go back through their fluorite sites, and the same layers end polar.", "no_band_to_a_reversed_state": "In r²SCAN+rVV10 the reversed state relaxed to a structure nearer to the tetragonal phase. It ended 0.28 Å rms from the pure tetragonal phase, with 1 atom over 0.7 Å from its sites, and 10% of the way to the antipolar phase.", "HSE06_along_the_band": {"about": "The r²SCAN+rVV10 top is image 3, where the start is 0. HSE06 was run on each inner image whose r²SCAN+rVV10 energy over the start is positive and exceeds 80% of HSE06's at that top, and its highest counts as its top. Its own path wasn't relaxed."}, "r²SCAN+rVV10": {"tetragonal_minimum": "a distorted one, in which only 13% of the Hf and Zr that could have eight bonds keep them", "anions'_mean_travel_against_the_cations_A": 0.196, "effective_charge_of_an_anion_over_that_travel_e": -1.94, "images": {"charge_switched_uC_per_cm2": [0.0, 4.1, 8.8, 13.4, 21.0, 28.1, 33.7], "largest_force_left_eV_per_A": 0.04}}, "top": {"r²SCAN+rVV10": {"a_b_c_A": [5.325, 5.193, 5.083], "angles_deg": [90.0, 92.3, 90.0], "volume_per_cation_site_A3": 35.11, "by_element": {"Ca": {"coordination": 6.8, "bond_A": 2.38, "bader_charge_e": 1.6}, "Zr": {"coordination": 6.2, "bond_A": 2.141, "bader_charge_e": 2.69}, "O": {"coordination": 3.2, "bond_A": 2.151, "bader_charge_e": -1.35}}, "mean_anion_shifts_from_fluorite_A": {"tetragonal_along_a": 0.287, "polar_along_c": 0.098, "antipolar_along_c": 0.137}, "mean_stress_in_the_plane_GPa": 6.3}, "gap_eV": {"r²SCAN+rVV10": 4.16, "HSE06": 5.28}}}, "with the layers changing roles": {"motion": "The spacer layers turn polar as the polar ones turn into spacers. Halfway is the Pbcn structure, or the tetragonal one where the antipolar shift vanishes.", "polarisation_uC_per_cm2": {"r²SCAN+rVV10": 34.6, "r²SCAN": 32.9, "PBEsol": 35.2}, "steepest_slope_as_a_field_there_and_back_MV_per_cm": {"r²SCAN": [3.6, 1.4], "PBEsol": [4.2, 2.0]}, "no_field": "In r²SCAN+rVV10 the band takes another way, or is too irregular for one.", "antipolar_shift_near_halfway_A": {"r²SCAN+rVV10": 0.05, "r²SCAN": 0.05, "PBEsol": 0.04}, "r²SCAN+rVV10": {"anions'_mean_travel_against_the_cations_A": 0.401, "effective_charge_of_an_anion_over_that_travel_e": -1.95, "images": {"charge_switched_uC_per_cm2": [0.0, 7.0, 14.1, 21.7, 27.5, 33.2, 29.0, 32.2, 37.5, 45.0, 52.7, 59.7, 69.2], "largest_force_left_eV_per_A": 0.07}}, "top": {"r²SCAN+rVV10": {"a_b_c_A": [5.325, 5.193, 5.074], "angles_deg": [90.8, 89.7, 90.0], "volume_per_cation_site_A3": 35.07, "by_element": {"Ca": {"coordination": 6.8, "bond_A": 2.38, "bader_charge_e": 1.6}, "Zr": {"coordination": 6.2, "bond_A": 2.139, "bader_charge_e": 2.68}, "O": {"coordination": 3.2, "bond_A": 2.148, "bader_charge_e": -1.35}}, "mean_anion_shifts_from_fluorite_A": {"tetragonal_along_a": 0.316, "polar_along_c": -0.163, "antipolar_along_c": 0.167}, "mean_stress_in_the_plane_GPa": 5.6}, "gap_eV": {"r²SCAN+rVV10": 4.13, "HSE06": 5.23}}}, "across the cation planes": {"motion": "The threefold oxygens go on through a plane of cations, by the Pbcm structure. That moves charge the opposite way to the other two routes.", "polarisation_uC_per_cm2": {"r²SCAN+rVV10": 75.1, "r²SCAN": 76.0, "PBEsol": 75.0}, "steepest_slope_as_a_field_there_and_back_MV_per_cm": {"r²SCAN+rVV10": [15.0, 16.9], "r²SCAN": [16.2, 17.8], "PBEsol": [15.3, 17.2]}, "r²SCAN+rVV10": {"anions'_mean_travel_against_the_cations_A": 0.845, "effective_charge_of_an_anion_over_that_travel_e": -2.01, "images": {"charge_switched_uC_per_cm2": [0.0, 8.1, 13.8, 23.7, 36.0, 49.6, 63.5, 78.0, 100.4, 118.6, 132.0, 141.8, 150.2], "largest_force_left_eV_per_A": 0.08}}, "top": {"r²SCAN+rVV10": {"a_b_c_A": [5.325, 5.193, 4.95], "angles_deg": [92.4, 89.9, 90.0], "volume_per_cation_site_A3": 34.19, "by_element": {"Ca": {"coordination": 5.8, "bond_A": 2.344, "bader_charge_e": 1.59}, "Zr": {"coordination": 6.2, "bond_A": 2.143, "bader_charge_e": 2.67}, "O": {"coordination": 3.1, "bond_A": 2.139, "bader_charge_e": -1.34}}, "mean_anion_shifts_from_fluorite_A": {"tetragonal_along_a": 0.344, "polar_along_c": 0.601, "antipolar_along_c": 0.596}, "mean_stress_in_the_plane_GPa": 6.5}, "gap_eV": {"r²SCAN+rVV10": 3.5, "HSE06": 4.56}}}}, "easiest_uniform_route": {"r²SCAN+rVV10": "with the layers changing roles", "r²SCAN": "with the layers changing roles", "PBEsol": "with the layers changing roles", "HSE06": "with the layers changing roles"}, "lowest_free_path_found": {"search": "PET-MAD relaxed 8 paths, towards 2 reversed states. The one that was kept, by its r²SCAN+rVV10 top, began as the route with the layers changing roles, taken as a moving front. It has 2 high summits in PET-MAD, of which r²SCAN+rVV10 refined 1.", "note": "Its rows of oxygen are in step at its top, as at a saddle of uniform reversal, though a single atom can lead the motion there.", "r²SCAN+rVV10": {"barrier_eV_per_cell": 0.63, "rows_of_oxygen_at_the_top": {"under a fifth of the way": 0, "on their way": 0, "over four fifths of the way": 16}}, "top": {"r²SCAN+rVV10": {"a_b_c_A": [5.325, 5.193, 5.072], "angles_deg": [90.7, 89.8, 90.0], "volume_per_cation_site_A3": 35.06, "by_element": {"Ca": {"coordination": 6.5, "bond_A": 2.369, "bader_charge_e": 1.6}, "Zr": {"coordination": 6.3, "bond_A": 2.141, "bader_charge_e": 2.68}, "O": {"coordination": 3.3, "bond_A": 2.15, "bader_charge_e": -1.35}}, "mean_anion_shifts_from_fluorite_A": {"tetragonal_along_a": 0.33, "polar_along_c": -0.202, "antipolar_along_c": 0.206}, "mean_stress_in_the_plane_GPa": 5.6}, "gap_eV": {"r²SCAN+rVV10": 4.02, "HSE06": 5.12}}}, "r²SCAN+rVV10_structure_at_the_top_with_the_layers_changing_roles": {"cell_A": [[10.65, 0.0, 0.0], [0.0, 10.386, 0.0], [0.059, -0.15, 10.146]], "fractional_positions": {"Ca": "0.0039 0.0151 0.0244; 0.2423 0.5035 0.2649", "Zr": "0.0155 0.9990 0.5228; 0.0068 0.2532 0.2748; 0.9944 0.2625 0.7756; 0.0188 0.4971 0.0196; 0.0149 0.4899 0.5150; 0.9918 0.7475 0.2636; 0.0119 0.7368 0.7483; 0.2367 0.9931 0.2746; 0.2356 0.0012 0.7744; 0.2637 0.2568 0.0261; 0.2662 0.2583 0.5180; 0.2426 0.4976 0.7731; 0.2527 0.7677 0.0250; 0.2644 0.7632 0.5234; 0.5144 0.9923 0.0299; 0.5092 0.9976 0.5217; 0.4936 0.2548 0.2748; 0.4877 0.2647 0.7741; 0.5099 0.4909 0.0319; 0.5111 0.4931 0.5259; 0.4809 0.7502 0.2745; 0.4851 0.7571 0.7742; 0.7402 0.9855 0.2797; 0.7313 0.0051 0.7652; 0.7417 0.2371 0.0068; 0.7668 0.2570 0.5168; 0.7359 0.5088 0.2818; 0.7400 0.5023 0.7744; 0.7401 0.7415 0.0251; 0.7633 0.7620 0.5331", "O": "0.1694 0.1236 0.1270; 0.0788 0.0960 0.3608; 0.1839 0.1009 0.6018; 0.0914 0.1164 0.8488; 0.1041 0.3728 0.1443; 0.1372 0.3556 0.4051; 0.1106 0.3717 0.6523; 0.1492 0.3659 0.8992; 0.1417 0.6296 0.1029; 0.0707 0.6099 0.3687; 0.1625 0.6198 0.6209; 0.0771 0.5889 0.8521; 0.1116 0.8699 0.1567; 0.1465 0.8664 0.4017; 0.1118 0.8724 0.6450; 0.1344 0.8623 0.8910; 0.4297 0.1448 0.1139; 0.3332 0.1499 0.3605; 0.4316 0.1540 0.6139; 0.3361 0.1543 0.8635; 0.3767 0.3786 0.1373; 0.4032 0.3815 0.3989; 0.3589 0.3908 0.6419; 0.3947 0.4038 0.8869; 0.4075 0.6450 0.1128; 0.3363 0.6613 0.3730; 0.4229 0.6469 0.6191; 0.3225 0.6599 0.8583; 0.3585 0.8907 0.1460; 0.3946 0.8962 0.3947; 0.3615 0.8913 0.6477; 0.3968 0.8951 0.8964; 0.6810 0.0871 0.1165; 0.5847 0.1017 0.3633; 0.6751 0.1107 0.6124; 0.5935 0.1261 0.8787; 0.6283 0.3588 0.1490; 0.6489 0.3675 0.4031; 0.6104 0.3733 0.6536; 0.6397 0.3769 0.8981; 0.6516 0.6040 0.1257; 0.5770 0.5995 0.3654; 0.6729 0.6110 0.6201; 0.5888 0.6213 0.8785; 0.6020 0.8578 0.1479; 0.6436 0.8616 0.4011; 0.6076 0.8717 0.6492; 0.6574 0.8777 0.9009; 0.8993 0.2181 0.1171; 0.8351 0.1389 0.3681; 0.9291 0.1544 0.6147; 0.8448 0.1239 0.8721; 0.8931 0.3916 0.3744; 0.8589 0.3934 0.6406; 0.8847 0.3876 0.9024; 0.8912 0.5940 0.1372; 0.8194 0.6577 0.3691; 0.9190 0.6456 0.6041; 0.8413 0.6685 0.8661; 0.8523 0.8636 0.1371; 0.8961 0.8853 0.4019; 0.8651 0.8847 0.6756"}}, "notes_on_the_results": {"doubts": ["In LDA the stress-free polar phase wasn't kept, so it has no film.", "The cell that is listed as the polar phase is strongly distorted, and lies 40% of the way to the tetragonal phase. The other energies count from it."]}, "run_times": ["tighter r²SCAN+rVV10 relaxations of the phases in our DFT code, 6 runs (94 atoms): 44 to 90 s each on 8 vCPUs (AMD EPYC 9755, Intel Xeon).", "one route's r²SCAN+rVV10 relaxations and elastic bands in our DFT code, with starts and steps from PET-MAD, 3 runs (94 atoms): 851 to 1,099 s each on 8 vCPUs (AMD EPYC 9755).", "a search for paths with PET-MAD, and its r²SCAN+rVV10 saddles in our DFT code, 2 runs (94 atoms): 677 to 1,388 s each on 16 vCPUs (AMD EPYC 9755).", "r²SCAN+rVV10 single points in our DFT code, with a search for lower electronic states and Bader charges (94 atoms): 1,363 s on 8 vCPUs (AMD EPYC 9755).", "the phases, bands and saddle relaxed again in r²SCAN, in our DFT code, with steps from PET-MAD (94 atoms): 1,380 s on 8 vCPUs (AMD EPYC 9755).", "tighter r²SCAN relaxations of the phases in our DFT code (94 atoms): 320 s on 8 vCPUs (AMD EPYC 9755).", "r²SCAN single points in our DFT code, with a search for lower electronic states (94 atoms): 609 s on 8 vCPUs (AMD EPYC 9755).", "the phases, bands and saddle relaxed again in PBEsol, in our DFT code, with steps from PET-MAD (94 atoms): 1,181 s on 8 vCPUs (AMD EPYC 9755).", "tighter PBEsol relaxations of the phases in our DFT code (94 atoms): 154 s on 8 vCPUs (AMD EPYC 9755).", "PBEsol single points in our DFT code, with a search for lower electronic states (94 atoms): 132 s on 8 vCPUs (AMD EPYC 9755).", "the phases, bands and saddle relaxed again in LDA, in our DFT code, with steps from PET-MAD (94 atoms): 129 s on 8 vCPUs (AMD EPYC 9755).", "HSE06 single points in our DFT code, with a search for lower electronic states, 3 runs (94 atoms): 12 to 58 s each on one H100.", "r²SCAN+rVV10 single points in our DFT code, with a search for lower electronic states and Berry phases (94 atoms): 1,827 s on 8 vCPUs (AMD EPYC 9755).", "r²SCAN single points in our DFT code, with a search for lower electronic states and Berry phases (94 atoms): 1,193 s on 8 vCPUs (AMD EPYC 9755).", "PBEsol single points in our DFT code, with a search for lower electronic states and Berry phases (94 atoms): 300 s on 8 vCPUs (AMD EPYC 9755)."]}